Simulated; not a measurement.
{"material": "ScCu2Si2", "structure_type": "ThCr2Si2 type", "space_group": "I4/mmm (139)", "method": "Plane-wave PAW DFT, on a perfect, fully ordered crystal. r²SCAN, PBEsol and RPBE each relaxed it at 0 K within its space group, and searched its primitive cell for a lower electronic or magnetic state. Each keeps its own lattice. The main method is r²SCAN, whose lattice and moments any further method takes, with no such search. Spin–orbit coupling is left out unless it's named. Each film or square line is a flawless single crystal at 295 K, with the bulk's bands, and with walls that are assumed to scatter every electron diffusely. Grain boundaries, liners, surface states and confinement are left out, so the narrowest widths only show that model's limit. It's solved in the relaxation-time approximation, in which each state takes the transport time of the nearest patch of the Fermi surface in the bulk's full Boltzmann solution for scattering by phonons. A mean is over 192 evenly spread orientations, as for long grains in series.", "lab_check": "This model passed its lab check on elemental metals' films. With diffuse faces the main method differed from 16 measured rises in resistivity of thin single-crystal films, of 6 elemental metals and nearly all from one laboratory, by 39% on average (12 too low), where our limit for passing is 50%, and gave about half of the one magnet's. It differed from 12 less certain values by a factor of 1.5 on average. An earlier study of this model missed a stricter limit on more films. Lines are unchecked. No compound has a firm check.", "conventional_cell_by_method": {"r²SCAN": {"a_A": 3.8024, "c_A": 10.0161}, "PBEsol": {"a_A": 3.7751, "c_A": 9.998}, "RPBE": {"a_A": 3.8601, "c_A": 10.1801}}, "primitive_cell_in_r²SCAN": {"vectors_A": [[-1.9012, 1.9012, 5.008], [1.9012, -1.9012, 5.008], [1.9012, 1.9012, -5.008]], "fractional_sites": [["Sc", 0.0, 0.0, 0.0], ["Si", 0.6136, 0.6136, 0.0], ["Si", 0.3864, 0.3864, 0.0], ["Cu", 0.75, 0.25, 0.5], ["Cu", 0.25, 0.75, 0.5]]}, "largest_difference_from_a_fuller_solution_on_the_Cartesian_axes_at_5_to_20_nm_percent": {"r²SCAN": 0.9, "PBEsol": 1.0, "RPBE": 1.0}, "widths_nm": [2, 3, 4, 5, 7, 10, 15, 20, 30, 50], "mean_resistivity_uohm_cm": {"r²SCAN": {"bulk": 9.71, "film": [45.4, 35.0, 29.4, 25.9, 21.7, 18.3, 15.5, 14.0, 12.5, 11.3], "line": [96.3, 67.9, 53.6, 44.9, 34.9, 27.3, 21.4, 18.3, 15.3, 12.9]}, "PBEsol": {"bulk": 9.44, "film": [43.9, 33.8, 28.5, 25.1, 21.0, 17.7, 15.0, 13.6, 12.2, 11.0], "line": [93.0, 65.6, 51.8, 43.5, 33.8, 26.5, 20.7, 17.8, 14.9, 12.6]}, "RPBE": {"bulk": 10.9, "film": [48.1, 37.2, 31.4, 27.7, 23.3, 19.7, 16.8, 15.3, 13.8, 12.6], "line": [100.0, 70.8, 56.0, 47.1, 36.8, 29.0, 22.8, 19.7, 16.6, 14.2]}}, "least_and_most_of_the_orientations_tried_in_r²SCAN_uohm_cm": {"film": {"5 nm": [18.9, 30.3], "10 nm": [14.7, 20.4], "20 nm": [12.1, 15.1]}, "line": {"5 nm": [35.0, 50.1], "10 nm": [22.6, 29.6], "20 nm": [15.8, 19.6]}}, "by_top_face_in_r²SCAN_uohm_cm": {"(001), with the current along [100]": {"film": {"5 nm": 18.9, "10 nm": 14.7, "20 nm": 12.1}, "line": {"5 nm": 47.8, "10 nm": 28.5, "20 nm": 18.6}}, "(001), with the current at right angles to [100]": {"film": {"5 nm": 18.9, "10 nm": 14.7, "20 nm": 12.1}, "line": {"5 nm": 47.7, "10 nm": 28.5, "20 nm": 18.6}}, "(100), with the current along [010]": {"film": {"5 nm": 29.1, "10 nm": 20.2, "20 nm": 14.9}, "line": {"5 nm": 47.8, "10 nm": 28.6, "20 nm": 18.6}}, "(100), with the current at right angles to [010]": {"film": {"5 nm": 27.5, "10 nm": 19.5, "20 nm": 15.1}, "line": {"5 nm": 48.9, "10 nm": 29.4, "20 nm": 19.6}}, "(110), with the current along [1-10]": {"film": {"5 nm": 23.0, "10 nm": 16.4, "20 nm": 12.8}, "line": {"5 nm": 35.7, "10 nm": 22.6, "20 nm": 15.8}}, "(110), with the current at right angles to [1-10]": {"film": {"5 nm": 27.9, "10 nm": 19.7, "20 nm": 15.1}, "line": {"5 nm": 48.9, "10 nm": 29.4, "20 nm": 19.6}}, "(101), with the current along [010]": {"film": {"5 nm": 30.3, "10 nm": 20.4, "20 nm": 14.9}, "line": {"5 nm": 48.4, "10 nm": 28.9, "20 nm": 18.8}}, "(101), with the current at right angles to [010]": {"film": {"5 nm": 26.7, "10 nm": 19.1, "20 nm": 14.8}, "line": {"5 nm": 45.7, "10 nm": 28.2, "20 nm": 19.2}}, "(111), with the current along [1-10]": {"film": {"5 nm": 22.8, "10 nm": 16.3, "20 nm": 12.8}, "line": {"5 nm": 35.9, "10 nm": 22.7, "20 nm": 15.9}}, "(111), with the current at right angles to [1-10]": {"film": {"5 nm": 26.5, "10 nm": 19.1, "20 nm": 14.9}, "line": {"5 nm": 46.2, "10 nm": 28.5, "20 nm": 19.3}}}, "mean_resistivity_of_a_10_nm_line": {"range_across_methods_as_percent_of_their_mean": 9.1, "over_copper's_in_the_same_functional": {"r²SCAN": 3.37, "PBEsol": 3.3, "RPBE": 3.34}}, "mean_resistivity_of_a_5_nm_line": {"range_across_methods_as_percent_of_their_mean": 8.1, "over_copper's_in_the_same_functional": {"r²SCAN": 3.1, "PBEsol": 3.03, "RPBE": 3.05}}, "run_times": ["r²SCAN relaxation of the crystal, with a search for lower electronic states, in the DFT code (5 atoms): 158 s on 32 vCPUs (AMD EPYC).", "PBEsol relaxation of the crystal, with a search for lower electronic states, in the DFT code (5 atoms): 116 s on 32 vCPUs (AMD EPYC).", "RPBE relaxation of the crystal, with a search for lower electronic states, in the DFT code (5 atoms): 167 s on 32 vCPUs (AMD EPYC).", "r²SCAN phonons and phonon-limited resistivity, in the DFT code (5 atoms): 877 s on 32 vCPUs (AMD EPYC).", "PBEsol phonons and phonon-limited resistivity, in the DFT code (5 atoms): 443 s on 32 vCPUs (AMD EPYC).", "RPBE phonons and phonon-limited resistivity, in the DFT code (5 atoms): 543 s on 32 vCPUs (AMD EPYC)."]}